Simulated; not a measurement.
{"material": "amorphous SiO₂/largely crystalline HfO₂ with an oxide layer of 75% Yb and 25% Ti", "family": "dipole layers between amorphous silica and largely crystalline hafnia", "design": {"dopant": "Ti", "codopant": "Yb", "share": 75}, "added_cations_1e14_per_cm2": {"Ti": 1.81, "Yb": 5.44}, "method": "Learned potentials made this structure. NEP89 quenched the two films, and PET-MAD relaxed them, and then, with every mass set to 25 u, melted the middle of the stack at 5000 K, held it at 3200 K for 4.5 ps, cooled it to 1400 K in 9 ps and then to 100 K, and relaxed it. r²SCAN in VASP at 420 eV (PAW, Γ point, dipole correction) then relaxed it for up to 12 steps, towards 0.12 eV/Å. Atoms tagged 0 stayed where the potentials put them, and those tagged 2 moved as one body. A threshold shift is the vacuum step of a blank, which is the same stack with a layer of HfO₂, less this stack's. The learned potential is poor for open 4f shells, so it melted Lu in place of Yb, and only the DFT relaxation tells the two apart. There Yb is trivalent, with its 4f electrons held in the core, so their levels are left out of the gap. Our DFT code has no PAW file of Eu, Gd or Yb with 4f in the core, so VASP calculated these cells. The undoped ones are our DFT code's.", "check_against_measurements": "This method missed its check: for six elements, differences between mean shifts were 0.32 V off, where 0.25 was allowed and predicting no change gives 0.44. That supports a large change's direction, and not its size. The other quantities are unchecked. Measured with Ti alone, in other stacks: about +0.25 V for 1 nm of its oxide (Maeng et al., Applied Physics Letters 96, 082905, 2010). No measured shift was compared for Yb.", "limits": "There is no silicon channel, gate metal or fixed charge, and the layer was put at the interface by hand. The potentials have no explicit long-range electrostatics. PET-MAD's energies favour large dipoles more than r²SCAN's do, so it probably exaggerates differences between layers. The slab's free faces can set its gap. The melt's height is fixed by an assumed volume for each oxide, which the added thickness mostly repeats.", "note": "This is one small glass. Its step scatters from glass to glass by 0.6 to 1.2 V, depending on the layer, so only the mean of many is a prediction. A state's shares are of its weight inside VASP's PAW spheres, and another division would give other shares.", "zero_of_the_shifts": "The blank only adds HfO₂ to HfO₂, which should shift nothing, yet its vacuum step lies 0.26 ± 0.05 V from that of the stack with no layer, for an unknown cause. So the zero of these shifts is unsure by about that much, and those from the blank were mostly more negative than the measured ones. This layer's mean shift is negative from the blank and positive from the stack with no layer, so the calculation doesn't show which way it moves a threshold.", "threshold_shift_of_all_cells_V": {"mean": -0.137, "standard_error": 0.068, "cells": 126, "mean_from_the_stack_with_no_layer": 0.123}, "r2SCAN": {"vacuum_step_hafnia_less_silica_eV": -0.965, "slab_gap_eV": 2.815, "highest_filled_state_shares": {"O": 0.94, "Si": 0.0, "Hf": 0.06, "Yb": 0.0, "Ti": 0.0}, "lowest_empty_state_shares": {"O": 0.12, "Si": 0.0, "Hf": 0.07, "Yb": 0.04, "Ti": 0.77}, "threshold_shift_V": -0.051, "largest_force_left_eV_per_angstrom": 0.226, "dopants": {"Ti": {"effective_coordination_number": 4.07, "oxygen_bond_angstrom": 1.862, "share_of_its_oxygens_on_Si": 0.25, "share_of_its_oxygens_on_Hf": 0.5}, "Yb": {"effective_coordination_number": 4.97, "oxygen_bond_angstrom": 2.187, "share_of_its_oxygens_on_Si": 0.45, "share_of_its_oxygens_on_Hf": 0.55}}, "Si_O_Si_bridges": 40, "oxygens_on_one_Si": 16, "O_O_bonds": 0}, "structure_from_the_learned_potentials": {"cell_angstrom": [10.5, 10.5, 29.0], "elements": "O Si O O O Si Si Si Si O O Si O O O O Si O O O O O O Si O Si O O O O O Si O O O O Si O O Si O O Si O Si Si O O O Si Si Si Si O Si Si O Si O O O Si Si O O O O O O O O O O Hf O O O Hf Hf Hf O O O Hf O O O O Hf Hf Hf Hf O Hf Hf O O O O O Hf Hf O O O Hf Hf Hf O O O O O O O Hf O O O O O O O Hf O O Hf Hf Hf O O Hf O O O O Hf O O O O O O Hf Yb O O Yb O Ti O O Yb O Yb O O Ti O Yb O O O Yb O", "tags": "100111011111110000011000110101110111101010111000010100011101000001110001222211122121211111112122112221212221222211121112211212122111221122112212111111111111111111111", "positions_angstrom": [[5.386, 4.647, 15.916], [4.524, 10.298, 5.752], [1.972, 4.996, 6.298], [3.456, 0.289, 9.568], [3.433, 6.145, 14.826], [6.564, 8.919, 13.31], [3.104, 3.962, 6.868], [0.739, 4.35, 11.754], [5.608, 1.094, 12.511], [1.739, 0.487, 11.33], [1.678, 3.229, 15.3], [1.33, 9.417, 11.512], [7.132, 8.545, 14.805], [4.884, 7.77, 16.646], [4.598, 0.019, 7.39], [3.506, 0.895, 5.088], [0.924, 6.164, 6.763], [7.426, 4.479, 6.145], [9.435, 8.549, 8.462], [1.402, 4.327, 10.273], [6.409, 0.779, 11.134], [1.912, 10.171, 6.693], [0.801, 6.593, 8.332], [9.848, 1.529, 6.096], [0.898, 8.682, 10.121], [8.772, 5.772, 11.322], [3.828, 8.836, 5.527], [9.685, 2.931, 14.397], [4.62, 3.964, 6.201], [0.848, 0.921, 14.515], [5.702, 10.266, 13.45], [10.465, 7.615, 9.308], [3.237, 8.404, 8.046], [2.138, 8.794, 15.095], [8.512, 6.488, 12.757], [2.468, 8.418, 12.146], [3.117, 1.24, 10.811], [7.57, 10.186, 7.345], [3.795, 5.497, 10.703], [2.565, 8.672, 6.572], [8.868, 1.186, 11.946], [9.697, 3.078, 6.502], [6.544, 4.11, 16.901], [4.061, 1.226, 12.143], [9.088, 10.291, 12.766], [2.15, 1.126, 5.971], [9.974, 0.565, 7.409], [9.91, 5.659, 6.379], [6.497, 2.114, 6.732], [3.003, 4.329, 9.922], [7.138, 0.727, 6.161], [7.862, 1.283, 10.644], [8.919, 4.444, 6.85], [8.658, 4.427, 8.469], [4.135, 9.626, 8.674], [7.361, 4.19, 9.387], [4.993, 8.763, 9.749], [0.754, 2.557, 14.165], [6.092, 4.233, 8.347], [3.309, 2.755, 10.296], [2.488, 2.455, 6.867], [8.942, 10.105, 8.227], [6.124, 3.7, 6.804], [1.508, 7.546, 6.089], [8.492, 1.073, 5.316], [7.372, 5.316, 10.569], [8.59, 0.256, 9.652], [9.583, 6.786, 10.364], [3.309, 4.565, 8.333], [6.03, 0.002, 5.216], [0.724, 1.404, 5.239], [5.606, 7.664, 12.912], [3.604, 2.725, 22.094], [5.354, 3.842, 22.375], [0.107, 5.252, 21.893], [5.347, 5.212, 23.844], [2.397, 1.351, 19.294], [6.182, 0.947, 18.201], [8.211, 9.839, 16.18], [7.106, 1.258, 23.484], [7.104, 0.002, 21.903], [8.778, 4.144, 20.227], [1.852, 10.462, 23.856], [6.95, 4.935, 19.825], [7.101, 7.976, 22.086], [7.785, 1.153, 19.257], [9.812, 0.194, 17.26], [3.572, 7.872, 18.865], [3.044, 8.74, 16.985], [3.716, 2.951, 19.231], [0.416, 7.868, 19.334], [0.235, 4.517, 19.578], [3.592, 5.252, 21.893], [5.628, 8.225, 18.592], [8.857, 3.84, 22.378], [8.85, 5.215, 23.845], [2.122, 3.892, 20.235], [4.925, 1.385, 19.696], [8.859, 10.463, 23.855], [5.354, 10.463, 23.858], [5.351, 9.093, 22.385], [3.526, 6.074, 19.91], [3.601, 0.001, 21.901], [10.496, 9.51, 12.526], [0.106, 2.725, 22.096], [3.597, 6.504, 23.479], [1.854, 3.843, 22.381], [9.58, 0.571, 19.345], [0.105, 0.003, 21.897], [0.1, 7.977, 22.088], [5.358, 2.405, 23.904], [1.846, 7.656, 23.908], [10.424, 6.265, 15.024], [5.245, 4.048, 20.287], [5.328, 9.283, 20.25], [3.605, 1.256, 23.484], [3.323, 2.672, 17.318], [1.552, 6.334, 19.962], [5.75, 6.585, 19.723], [1.856, 2.405, 23.912], [5.352, 7.653, 23.906], [9.408, 9.119, 19.92], [1.79, 9.215, 20.253], [7.099, 6.506, 23.474], [10.461, 2.335, 19.149], [7.096, 5.251, 21.889], [3.494, 10.286, 19.818], [8.852, 9.093, 22.381], [0.106, 1.254, 23.485], [7.11, 9.392, 17.782], [4.458, 10.056, 17.894], [7.868, 2.203, 14.634], [7.108, 2.726, 22.091], [8.847, 7.655, 23.905], [5.997, 2.975, 17.914], [1.212, 8.136, 17.555], [1.85, 9.093, 22.382], [3.599, 7.976, 22.094], [3.654, 5.01, 18.313], [1.984, 0.043, 16.87], [1.85, 5.213, 23.855], [8.855, 2.406, 23.911], [7.921, 9.192, 12.431], [0.1, 6.507, 23.478], [5.553, 6.651, 15.038], [6.36, 2.281, 13.333], [1.122, 3.012, 12.646], [4.244, 7.462, 11.166], [7.864, 3.62, 16.081], [8.942, 7.127, 14.436], [7.099, 1.04, 16.181], [1.219, 5.671, 12.487], [1.791, 6.981, 13.893], [0.659, 4.264, 17.588], [9.433, 5.286, 16.752], [7.839, 6.257, 15.486], [9.75, 8.756, 15.321], [0.815, 9.951, 15.603], [7.258, 5.246, 17.846], [3.15, 4.51, 16.258], [7.6, 2.737, 10.054], [8.691, 0.332, 14.28], [9.615, 4.403, 11.55], [1.3, 2.067, 17.418], [9.766, 6.223, 18.708]]}, "structure_after_r2SCAN": {"cell_angstrom": [10.5, 10.5, 29.0], "elements": "O Si O O O Si Si Si Si O O Si O O O O Si O O O O O O Si O Si O O O O O Si O O O O Si O O Si O O Si O Si Si O O O Si Si Si Si O Si Si O Si O O O Si Si O O O O O O O O O O Hf O O O Hf Hf Hf O O O Hf O O O O Hf Hf Hf Hf O Hf Hf O O O O O Hf Hf O O O Hf Hf Hf O O O O O O O Hf O O O O O O O Hf O O Hf Hf Hf O O Hf O O O O Hf O O O O O O Hf Yb O O Yb O Ti O O Yb O Yb O O Ti O Yb O O O Yb O", "tags": "100111011111110000011000110101110111101010111000010100011101000001110001222211122121211111112122112221212221222211121112211212122111221122112212111111111111111111111", "positions_angstrom": [[5.339, 4.692, 15.856], [4.524, 10.298, 5.752], [1.972, 4.996, 6.298], [3.433, 0.267, 9.565], [3.386, 6.181, 14.773], [6.536, 8.89, 13.203], [3.104, 3.962, 6.868], [0.705, 4.315, 11.734], [5.555, 1.078, 12.457], [1.692, 0.473, 11.292], [1.662, 3.207, 15.223], [1.304, 9.405, 11.479], [7.107, 8.509, 14.694], [4.877, 7.8, 16.528], [4.598, 0.019, 7.39], [3.506, 0.895, 5.088], [0.924, 6.164, 6.763], [7.426, 4.479, 6.145], [9.435, 8.549, 8.462], [1.37, 4.322, 10.251], [6.346, 0.787, 11.065], [1.912, 10.171, 6.693], [0.801, 6.593, 8.332], [9.848, 1.529, 6.096], [0.926, 8.662, 10.081], [8.753, 5.776, 11.314], [3.828, 8.836, 5.527], [9.665, 2.878, 14.373], [4.62, 3.964, 6.201], [0.82, 0.882, 14.501], [5.659, 10.226, 13.36], [10.459, 7.606, 9.303], [3.237, 8.404, 8.046], [2.098, 8.769, 15.072], [8.466, 6.484, 12.744], [2.432, 8.409, 12.134], [3.068, 1.233, 10.79], [7.57, 10.186, 7.345], [3.773, 5.456, 10.71], [2.565, 8.672, 6.572], [8.806, 1.188, 11.93], [9.697, 3.078, 6.502], [6.486, 4.049, 16.789], [4.002, 1.231, 12.126], [9.042, 10.258, 12.689], [2.15, 1.126, 5.971], [9.974, 0.565, 7.409], [9.91, 5.659, 6.379], [6.497, 2.114, 6.732], [2.972, 4.312, 9.909], [7.138, 0.727, 6.161], [7.816, 1.286, 10.614], [8.919, 4.444, 6.85], [8.658, 4.427, 8.469], [4.135, 9.626, 8.674], [7.355, 4.201, 9.383], [5.003, 8.765, 9.739], [0.727, 2.506, 14.121], [6.092, 4.233, 8.347], [3.264, 2.735, 10.254], [2.488, 2.455, 6.867], [8.942, 10.105, 8.227], [6.124, 3.7, 6.804], [1.508, 7.546, 6.089], [8.492, 1.073, 5.316], [7.355, 5.34, 10.551], [8.579, 0.268, 9.641], [9.588, 6.79, 10.376], [3.309, 4.565, 8.333], [6.03, 0.002, 5.216], [0.724, 1.404, 5.239], [5.571, 7.634, 12.822], [3.682, 2.725, 21.979], [5.432, 3.842, 22.26], [0.186, 5.252, 21.778], [5.426, 5.213, 23.729], [2.461, 1.394, 19.223], [6.173, 0.897, 18.072], [8.169, 9.781, 16.075], [7.185, 1.259, 23.37], [7.183, 0.002, 21.788], [8.859, 4.15, 20.137], [1.931, 10.463, 23.742], [7.028, 4.97, 19.754], [7.18, 7.976, 21.971], [7.797, 1.172, 19.069], [9.802, 0.132, 17.133], [3.584, 7.806, 18.733], [3.044, 8.738, 16.918], [3.806, 2.948, 19.106], [0.439, 7.858, 19.268], [0.298, 4.528, 19.495], [3.671, 5.253, 21.778], [5.615, 8.202, 18.49], [8.936, 3.841, 22.263], [8.929, 5.215, 23.73], [2.208, 3.922, 20.126], [4.975, 1.369, 19.591], [8.938, 10.463, 23.74], [5.433, 10.464, 23.743], [5.43, 9.094, 22.27], [3.546, 6.049, 19.807], [3.68, 0.001, 21.786], [10.448, 9.479, 12.446], [0.185, 2.726, 21.981], [3.676, 6.504, 23.364], [1.933, 3.843, 22.267], [9.566, 0.56, 19.192], [0.184, 0.003, 21.782], [0.179, 7.977, 21.974], [5.436, 2.406, 23.79], [1.925, 7.656, 23.793], [10.404, 6.198, 15.022], [5.365, 4.018, 20.166], [5.345, 9.261, 20.135], [3.684, 1.256, 23.37], [3.319, 2.685, 17.214], [1.58, 6.323, 19.842], [5.79, 6.571, 19.607], [1.935, 2.405, 23.797], [5.431, 7.653, 23.792], [9.449, 9.127, 19.841], [1.86, 9.187, 20.149], [7.178, 6.506, 23.359], [10.489, 2.287, 19.034], [7.175, 5.252, 21.774], [3.526, 10.325, 19.732], [8.931, 9.094, 22.266], [0.185, 1.254, 23.37], [7.098, 9.35, 17.682], [4.459, 10.032, 17.815], [7.843, 2.141, 14.536], [7.187, 2.727, 21.976], [8.926, 7.656, 23.791], [5.885, 2.876, 17.713], [1.176, 8.177, 17.49], [1.929, 9.094, 22.267], [3.678, 7.976, 21.98], [3.712, 4.994, 18.219], [2.005, 0.029, 16.844], [1.929, 5.214, 23.74], [8.934, 2.406, 23.797], [7.866, 9.187, 12.298], [0.179, 6.508, 23.364], [5.517, 6.647, 14.952], [6.309, 2.259, 13.283], [1.079, 2.951, 12.588], [4.205, 7.438, 11.125], [7.776, 3.577, 15.915], [8.922, 7.085, 14.438], [7.095, 0.982, 16.071], [1.195, 5.617, 12.497], [1.722, 6.994, 13.865], [0.715, 4.268, 17.511], [9.398, 5.176, 16.7], [7.807, 6.265, 15.524], [9.725, 8.692, 15.253], [0.766, 9.92, 15.625], [7.291, 5.091, 17.771], [3.095, 4.519, 16.195], [7.572, 2.752, 10.051], [8.665, 0.258, 14.21], [9.581, 4.398, 11.534], [1.341, 2.045, 17.341], [9.78, 6.205, 18.624]]}, "run_times": ["melt and quench of 2 cells with the learned potential PET-MAD, 64 runs (165 atoms): 2,220 to 6,643 s each on 4 vCPUs (AMD EPYC, Intel Xeon).", "r²SCAN relaxation in VASP, 127 runs (165 atoms): 1,233 to 15,288 s each on 16 vCPUs (AMD EPYC, Intel Xeon).", "HSE06 single point in VASP, 4 runs (165 atoms): 1,239 to 1,842 s each on 16 vCPUs (AMD EPYC, Intel Xeon)."]}